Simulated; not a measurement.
{"formula": "Mg3MoN4", "space_group": "Pmn2_1", "property": "relaxed structure and formation energy", "method": {"name": "r²SCAN", "program": "dft", "known_error": "On compounds other than oxides and halides in our tests, it missed measured formation enthalpies by 0.06 eV per atom and volumes by 1.6% on average. Its competing phases and elements may have used any of our builds. Put on one zero, their energies agreed within 0.13 meV per atom in nine of ten, but about one magnetic run in fifty ended in another state."}, "notes": ["A learned potential took the relaxation's first steps, and DFT finished it. No distortion of lower symmetry was looked for, except any that an order of spins or orbitals brings, so the crystal may be unstable against one.", "The hull is built from a list of measured and predicted phases of these elements, in the same method. Most of those were relaxed by a learned potential and then loosely by DFT, which in a few left the potential's cell as it was.", "In our tests the cohesive energies of 22 transition metals missed by 0.4 eV per atom on average, and a compound carries its elements' errors in proportion.", "A label such as Mg1 counts that element's sites, in the structure's order.", "The formation energy is relative to hcp Mg, bcc Mo and N₂ molecules.", "The relaxed crystal is itself among the listed phases, one from the Materials Project.", "The gap in r²SCAN is typically 20 to 30% too narrow, by our tests."], "structure": {"cell": {"a": 6.726, "b": 5.816, "c": 5.229}, "sites": [["Mg", "2a", 0, 0.1612, 0], ["Mg", "4b", 0.2476, 0.3309, 0.4993], ["Mo", "2a", 0, 0.8293, 0.4906], ["N", "2a", 0, 0.1351, 0.5969], ["N", "2a", 0, 0.8266, 0.1381], ["N", "4b", 0.2305, 0.6774, 0.5976]], "relaxed_in": "r²SCAN", "before_relaxation": {"source": "a calculated one from the Materials Project", "space_group": "Pmn2_1", "cell": {"a": 6.727, "b": 5.815, "c": 5.235}, "sites": [["Mg", "2a", 0, 0.1612, 0], ["Mg", "4b", 0.2478, 0.3312, 0.4982], ["Mo", "2a", 0, 0.8293, 0.4906], ["N", "2a", 0, 0.1349, 0.5972], ["N", "2a", 0, 0.8265, 0.1387], ["N", "4b", 0.2305, 0.6775, 0.5978]]}}, "values": {"formation_energy_eV_per_atom": -1.0, "energy_above_hull_meV_per_atom": 0, "cohesive_energy_eV_per_atom": 4.74, "band_gap_eV": 3.45, "gap_is_direct": false, "least_direct_gap_eV": 3.52, "density_g_per_cm3": 3.65, "volume_Å3_per_atom": 12.78, "magnetic_order": "none", "dimensions_of_bonding": 3, "is_polar": true, "nearest_neighbours_Å": {"Mo–N": 1.84, "Mg–N": 2.06}, "neighbours": {"Mg1": "4 N (1 at 2.08, 2 at 2.10 and 1 at 2.11 Å) [MgN₄ tetrahedron, angles 106 to 119°]", "Mg2": "4 N (1 at 2.06, 2 at 2.08 and 1 at 2.11 Å) [MgN₄ tetrahedron, angles 106 to 115°]", "Mo": "4 N (1 at 1.84, 1 at 1.86 and 2 at 1.87 Å) [MoN₄ tetrahedron]", "N1": "1 Mo at 1.86 Å and 3 Mg (2 at 2.08 and 1 at 2.11 Å)", "N2": "1 Mo at 1.84 Å and 3 Mg (2 at 2.06 and 1 at 2.08 Å)", "N3": "1 Mo at 1.87 Å and 3 Mg (1 at 2.08, 1 at 2.10 and 1 at 2.11 Å)"}, "shortest_distances_of_other_pairs_Å": {"Mg–Mo": 3.21, "Mg–Mg": 3.25}, "lowest_mixture_of_other_formulas": [{"formula": "MgMoN2", "space_group": "P6_3/mmc", "share_of_atoms": 0.5, "formation_energy_eV_per_atom": -1.066, "structure_is_from": "the Materials Project"}, {"formula": "Mg3N2", "space_group": "Ia-3", "share_of_atoms": 0.417, "formation_energy_eV_per_atom": -0.922, "structure_is_from": "the Materials Project"}, {"formula": "N2", "space_group": "Pa-3", "share_of_atoms": 0.083, "formation_energy_eV_per_atom": -0.016, "structure_is_from": "the Materials Project"}], "energy_above_that_mixture_meV_per_atom": -82}, "notes_on_the_results": {"notes": ["Through its 4 N, each Mg shares corners with 8 Mg (Mg–N–Mg 101 to 111°) and 4 Mo. Through its 4 N, Mo shares corners with 12 Mg.", "Learned potentials relaxed some other structures of this formula and put them higher, and DFT didn't calculate them, so one may still be lower. The nearest are in space groups C2/m and P-1, and are estimated to lie about 25 and 75 meV per atom higher.", "No moments survive from a start with parallel spins.", "The band gap is indirect, from a point near k = (0, 0, 0.38) to the zone-boundary point k = (0.5, 0, 0.5). The least direct gap lies at the zone-boundary point k = (0.5, 0, 0.5). Here k is in the reciprocal axes of the conventional cell."]}, "run_times": {"relaxation_and_ground_state": ["The learned potential PET-MAD, first guess at the structure, which DFT may not use (16 atoms): 17 s on 4 vCPUs (AMD EPYC).", "r²SCAN single point, 2 runs (16 atoms): 10 s (48 k-points, spin-polarised) and 33 s (200 k-points) on 4 vCPUs (AMD EPYC).", "r²SCAN relaxation (16 atoms, 48 k-points, 5 steps): 9 s on 4 vCPUs (AMD EPYC).", "r²SCAN single point with band energies (16 atoms, 48 k-points, bands at 88 k-points): 7 s on 16 vCPUs (AMD EPYC).", "r²SCAN single point with band energies, 2 runs (16 atoms, 48 k-points): 8 s (bands at 16 k-points) and 11 s (bands at 38 k-points) on 4 vCPUs (AMD EPYC).", "Together these used 7.7 vCPU-minutes."]}}